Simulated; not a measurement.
{"formula": "Y2Ru2Ir3B4", "space_group": "Fmmm", "property": "Bader charges", "method": {"name": "r²SCAN, with Bader's analysis of the density", "program": "our DFT code", "known_error": "In our tests on over 100 crystals, our DFT code's and VASP's mean charges of an element differed by 0.01 e in the median, and by about 0.3 e at most, in perchlorates, where our DFT code's match a calculation with all the electrons."}, "notes": ["A Bader charge is not an oxidation state: in a salt it's usually smaller, and in an alloy it also counts how the atoms share the space.", "Our own script averages the atoms' charges, and gives any maximum of the density on a bond between two like atoms of a non-metal or metalloid to those atoms.", "Electrons between the atoms, as in an electride, count as an atom's unless the density has a maximum there.", "The values leave out spin–orbit coupling."], "values": {"mean_charges_e": {"Y": 1.8, "Ru": -0.23, "Ir": -0.98, "B": -0.05}, "mean_basin_volumes_Å3": {"Y": 14.3, "Ru": 15.8, "Ir": 19.4, "B": 8.1}}, "structure": {"cell": {"a": 5.461, "b": 9.619, "c": 11.492}, "sites": [["Y", "8i", 0, 0, 0.3617], ["Ru", "8e", 0.25, 0.25, 0], ["Ir", "4a", 0, 0, 0], ["Ir", "8f", 0.25, 0.25, 0.25], ["B", "16m", 0, 0.1596, 0.1309]], "relaxed_in": "r²SCAN", "starting_structure": "a calculated one from the Open Quantum Materials Database"}, "ground_state": {"method": "r²SCAN", "program": "our DFT code", "energy_above_hull_meV_per_atom": 0, "magnetic_order": "none"}, "run_times": {"this_property": ["Our DFT code, r²SCAN single point with Bader charges (11 atoms, 9×9×9 k-mesh): 17 s on 16 vCPUs (AMD EPYC)."]}}